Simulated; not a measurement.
{"formula": "La2CoGeN", "space_group": "P2_1/m", "property": "magnetic ground state among collinear orders", "method": {"name": "r²SCAN", "program": "dft", "known_error": "On metals of V to Ni other than oxides and halides in our tests, it told rightly whether a magnet has a net moment or is an antiferromagnet in 82 of 96, made strong magnets' net moments 14% too large on average, and gave moments to 13 of 22 that have no magnetic order. Its competing phases and elements may have used any of our builds. Put on one zero, their energies agreed within 0.13 meV per atom in nine of ten, but about one magnetic run in fifty ended in another state."}, "notes": ["The moments are spins alone, and a site's is that within a sphere whose radius is about 0.4 of its atom's shortest bond.", "Moments that are too large can reverse the polarisation's sign, as they do in iron.", "In our tests r²SCAN made most magnetic metals' net moments too large, a few by over half. A weak moment can be several times too large, and even a large one may not be real.", "r²SCAN puts the magnetic metals Cr, Fe and Co too low in energy beside many of their compounds, so this crystal's energy above the hull may be too high."], "caution": "Some of these results are doubtful; see the notes after them.", "structure": {"cell": {"a": 6.504, "b": 3.995, "c": 8.535, "beta": 108.97}, "sites": [["La", "2e", 0.2151, 0.25, 0.3886], ["La", "2e", 0.2197, 0.25, 0.9637], ["Co", "2e", 0.5313, 0.25, 0.7521], ["Ge", "2e", 0.6789, 0.25, 0.3019], ["N", "2e", 0.8292, 0.25, 0.8323]], "relaxed_in": "r²SCAN", "starting_structure": "a calculated one from the Alexandria database"}, "values": {"magnetic_order": "ferromagnetic", "kind_of_order_is_decided_in_this_method": true, "net_moment_μB_per_formula_unit": 1.43, "magnetisation_T": 0.16, "site_moments_μB": {"Co": 1.25, "Ge": 0.04, "N": 0.08}, "spin_polarisation_at_fermi_level_percent": -51, "list_of_orders": [{"order": "parallel spins", "energy_meV_per_magnetic_atom": 0}, {"order": "spins opposed in none of the Co–Co pairs at 3.99 Å, all at 4.64 Å, none at 4.82 Å and all at 7.14 Å", "energy_meV_per_magnetic_atom": 6.0}, {"order": "spins opposed in none of the Co–Co pairs at 3.99 Å, none at 4.64 Å, all at 4.82 Å and none at 7.14 Å", "energy_meV_per_magnetic_atom": 15.7}, {"order": "spins opposed in none of the Co–Co pairs at 3.99 Å, all at 4.64 Å, all at 4.82 Å and none at 7.14 Å", "energy_meV_per_magnetic_atom": 15.8}, {"order": "spins opposed in all of the Co–Co pairs at 3.99 Å, half at 4.64 Å, half at 4.82 Å and half at 7.14 Å", "energy_meV_per_magnetic_atom": 53}]}, "ground_state": {"method": "r²SCAN", "program": "dft", "energy_above_hull_meV_per_atom": 90}, "notes_on_the_results": {"notes": ["By their coarse meshes of k-points, the list's energies can be several meV off.", "The polarisation is averaged over about 0.1 eV, and is negative since it favours the minority spin.", "This is the lowest state found from 11 collinear starts. The list's distances and energies, per Co, are from rougher runs with fewer k-points, on the structure relaxed from parallel spins. With the two compared states relaxed and with the full k-points, the best other state lies 6.1 meV per Co higher. The list leaves out further states, from +19.9 up."]}}